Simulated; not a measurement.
{"formula": "PbBr2", "space_group": "Pnma", "property": "surface energy and band edges", "of": {"face": "(1 0 1)", "termination": "Br, with Pb at 0.70 Å beneath it as cut"}, "method": {"name": "r²SCAN+rVV10 on a slab, with HSE06 for the band edges that are marked so", "program": "dft", "known_error": "In our tests on ten faces, ionisation energies were on average 0.4 eV off in HSE06 and 0.8 in r²SCAN, and up to 1.1 and 1.7 too low (MgO), and seven faces' affinities 0.3 and 0.4 eV off on average, and up to 0.9 and 1.2; the surface energy is untested."}, "notes": ["The band edges are the crystal's own, and leave out the face's states in the gap.", "The cut breaks 10.2 Pb–Br (3.26 Å) bonds per nm², for the two new faces together.", "The slab is bare and stoichiometric. A learned potential (PET-OMat) chose its cut and starting positions, from which r²SCAN+rVV10 relaxed it, with its middle held. A reconstruction may have been missed.", "The remaining notes are on the crystal's structure and ground state.", "Without spin–orbit coupling, the gap in r²SCAN+rVV10 of a halide of Tl or Pb is typically about 10% too narrow.", "With spin–orbit coupling a gap in r²SCAN+rVV10 is usually too narrow, so it needn't be nearer the real one than the gap without."], "structure": {"cell": {"a": 8.005, "b": 4.725, "c": 9.581}, "sites": [["Pb", "4c", 0.2344, 0.25, 0.0896], ["Br", "4c", 0.0172, 0.25, 0.8384], ["Br", "4c", 0.1419, 0.25, 0.4206]], "relaxed_in": "r²SCAN+rVV10", "starting_structure": "a calculated one from the Materials Project", "slab": {"atoms": 36, "thickness_A": 18.4, "surface_cell": {"a": 4.72, "b": 12.48, "gamma": 90.0}}}, "values": {"surface_energy_J_per_m2": 0.28, "ionisation_energy_eV": 7.08, "electron_affinity_eV": 3.54, "ionisation_energy_hse06_eV": 7.43, "electron_affinity_hse06_eV": 3.37, "gap_at_face_eV": 3.1, "filled_surface_states_above_valence_top_eV": 0.2, "empty_surface_states_below_conduction_bottom_eV": 0.24, "tensile_surface_stress_averaged_over_directions_N_per_m": 0.4, "outer_atoms_move_out_from_slab_middle_A": {"Br": 0.04}}, "ground_state": {"method": "r²SCAN+rVV10", "program": "dft", "energy_above_hull_meV_per_atom": 0, "magnetic_order": "none"}, "notes_on_the_results": {"notes": ["The values leave out spin–orbit coupling, which takes the crystal's gap from 3.54 to 2.89 eV, and can move both band edges."]}, "run_times": {"this_property": ["The learned potential PET-OMat, first guess at the structure, which DFT may not use (12 atoms): 21 s on 4 vCPUs (AMD EPYC).", "The learned potential PET-OMat, screening and relaxations of candidate slabs, 3 runs (at most 128 atoms): from 61 s (1 face) to 7.5 min (13 faces) on 16 vCPUs (AMD EPYC), summing to 9.6 min.", "r²SCAN+rVV10 relaxation in a fixed cell, 8 runs (8 k-points, cell with vacuum): from 13 s (24 atoms, 6 steps) to 53 s (24 atoms, 13 steps) on 16 vCPUs, summing to 4.4 min.", "r²SCAN+rVV10 single point, 7 runs (cell with vacuum): from 7 s (24 atoms, 10 k-points) to 34 s (36 atoms, 15 k-points) on 16 vCPUs, summing to 1.9 min.", "r²SCAN+rVV10 single point, 8 runs: from 9 s (12 atoms, 45 k-points) to 86 s (24 atoms, 15 k-points, cell with vacuum) on 4 vCPUs (Intel Xeon), summing to 3.2 min.", "r²SCAN+rVV10 single point with band energies, 4 runs (36 atoms, cell with vacuum): from 19 s (15 k-points, bands at 18 k-points) to 43 s (15 k-points, bands at 22 k-points) on 16 vCPUs, summing to 2.1 min.", "r²SCAN+rVV10 single point with band energies, 2 runs (12 atoms, bands at 1 k-point): 16 s (16 k-points) and 19 s (45 k-points) on 4 vCPUs (Intel Xeon).", "HSE06 single point with band energies (12 atoms, 16 k-points, bands at 7 k-points): 25 s on 16 vCPUs (Intel Xeon).", "HSE06 single point, 4 runs (24 atoms, cell with vacuum): from 31 s (3 k-points) to 1.7 min (6 k-points) on 16 vCPUs, summing to 3.8 min.", "Together these used 6.2 vCPU-hours.", "These runs were for 4 cuts of its faces together."]}}